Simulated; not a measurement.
{"formula": "Sr2PtHfO6", "space_group": "Fm-3m", "property": "band gap", "method": {"name": "HSE06, without phonons or spin–orbit coupling, but for the values that name the coupling", "program": "dft", "known_error": "We have no test on such crystals, and in our tests on nine compounds of Pd, Pt or Ir without moments, none an oxide, fluoride or chloride, HSE06 missed the measured gap by 0.3 eV on average, either way."}, "notes": ["If this gap lies between the filled and the empty d levels of Pt, excitations within that shell can absorb light far below it.", "The change that spin–orbit coupling makes to the gap is from HSE06 made self-consistent with it."], "structure": {"cell": {"a": 8.053}, "sites": [["Sr", "8c", 0.25, 0.25, 0.25], ["Pt", "4a", 0, 0, 0], ["Hf", "4b", 0.5, 0.5, 0.5], ["O", "24e", 0.2469, 0, 0]], "relaxed_in": "r²SCAN", "starting_structure": "a calculated one from the Alexandria database"}, "values": {"band_gap_eV": 3.74, "gap_type": "direct", "valence_top_at": "X", "conduction_bottom_at": "X", "least_direct_gap_eV": 3.74, "band_gap_with_spin_orbit_eV": 3.63, "gap_type_with_spin_orbit": "indirect, but nearly direct", "least_direct_gap_with_spin_orbit_eV": 3.65}, "ground_state": {"method": "r²SCAN", "program": "dft", "energy_above_hull_meV_per_atom": 17, "band_gap_eV": 2.37, "band_gap_with_spin_orbit_eV": 2.26, "magnetic_order": "none"}, "notes_on_the_results": {"notes": ["The conduction bands are as low at Γ, to within 0.01 eV.", "The remaining notes are on the crystal's structure and ground state.", "The crystal lies 17 meV per atom above another structure of this formula, one built by analogy with a form of Sr₂FePtO₆, in space group P2_1/c."]}, "run_times": {"this_property": ["HSE06 single point (10 atoms, 4×4×4 k-mesh): 13 s on 16 vCPUs (AMD EPYC).", "HSE06 single point with band energies (10 atoms, 3×3×3 k-mesh, bands at 1 k-point): 6 s on 16 vCPUs (Intel Xeon).", "HSE06+SOC single point with band energies (10 atoms, 3×3×3 k-mesh, bands at 1 k-point): 31 s on 16 vCPUs (Intel Xeon).", "Together these used 13 vCPU-minutes."]}}